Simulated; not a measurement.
{"formula": "Fe2CoRhP2", "space_group": "Pmc2_1", "property": "plasma frequency and Fermi velocity", "method": {"name": "r²SCAN", "program": "The DFT code and BoltzTraP2 26.3.1", "known_error": "In our tests on 28 metals, its plasma frequencies missed the measured ones by 13% in the median and were mostly too high, most of all in the magnets Fe and FeSn, at 1.7 and 2.6 times the measured."}, "notes": ["BoltzTraP2 interpolated the bands from 630 irreducible k-points. The sums over the Fermi surface are at 300 K, without spin–orbit coupling. The plasma frequency is Drude's, unscreened. All electrons are taken to have one mean free path λ, which isn't calculated. Correlations that make electrons heavier are left out.", "These are the figures of the magnetic order that is given, and can change much with that order.", "The remaining notes are on the crystal's structure and ground state.", "r²SCAN puts the magnetic metals Cr, Fe and Co too low in energy beside many of their compounds, so one that has been made can seem unstable, most of all where that element is among its competing phases.", "r²SCAN can give a metal moments that are too large, or that the real one lacks, and can choose the wrong order."], "structure": {"cell": {"a": 3.558, "b": 6.527, "c": 5.878}, "sites": [["Fe", "2a", 0, 0.0787, 0], ["Fe", "2b", 0.5, 0.1791, 0.3302], ["Co", "2a", 0, 0.3189, 0.6103], ["Rh", "2b", 0.5, 0.4066, 0.9421], ["P", "2a", 0, 0.3655, 0.236], ["P", "2b", 0.5, 0.1279, 0.6982]], "relaxed_in": "r²SCAN", "starting_structure": "a calculated one from the Open Quantum Materials Database"}, "values": {"plasma_frequency_eV": 1.93, "rms_fermi_velocity_1e5_m_per_s": 1.82, "resistivity_times_mean_free_path_1e-16_ohm_m2": 27.1, "lowest_plasma_frequency_eV": 1.51, "highest_plasma_frequency_eV": 2.3, "resistivity_times_mean_free_path_along_best_axis_1e-16_ohm_m2": 18.8, "resistivity_times_mean_free_path_along_worst_axis_1e-16_ohm_m2": 43.8, "spin_polarisation_of_current_percent": 21}, "ground_state": {"method": "r²SCAN", "program": "dft", "energy_above_hull_meV_per_atom": 44, "magnetic_order": "ferromagnetic"}, "notes_on_the_results": {"notes": ["The plasma frequency is 2.30 eV along a, 1.90 along c and 1.51 along b, with a root mean square of 1.93.", "The resistivity times λ is 18.8 × 10⁻¹⁶ Ω m² along a, 28.8 along c and 43.8 along b, with a harmonic mean of 27.1.", "The mean plasma frequency is 1.50 eV for the majority spin and 1.22 eV for the minority spin, which add in squares. In these sums the two spins have 0.15 and 0.34 states per eV and atom, with root-mean-square velocities of 2.57 and 1.37 × 10⁵ m/s. With one relaxation time, the current's spin polarisation is 21%, in favour of the majority spin."]}, "run_times": {"this_property": ["r²SCAN single point with band energies, 6 runs (12 atoms, 660 k-points, spin-polarised): from 37 s (bands at 105 k-points) to 1.9 min (bands at 320 k-points) on 16 vCPUs, summing to 6.3 min.", "BoltzTraP2, band interpolation and Boltzmann transport, 3 runs (12 atoms): from 5 s (10 bands, 105 irreducible k-points) to 8 s (11 bands, 630 irreducible k-points) on 4 vCPUs (AMD EPYC), summing to 19 s.", "Together these used 1.7 vCPU-hours."]}}